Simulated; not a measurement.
{"formula": "LiTlTe2", "space_group": "I-42d", "property": "refractive index and optical absorption", "method": {"name": "r²SCAN with spin–orbit coupling, by independent particles, with the shift that would give HSE06's gap without the coupling, and without excitons, local fields or phonons", "program": "dft", "known_error": "In our tests it missed 15 measured gaps of compounds of Tl, Pb or Bi by 0.4 eV on average, mostly too low, and eight refractive indices were 4% too high."}, "notes": ["Each transition is smeared by 0.1 eV, which limits how well an onset is placed.", "The remaining notes are on the crystal's structure and ground state.", "Without spin–orbit coupling, a narrow gap in r²SCAN+rVV10 of a compound of Sb, Te, Hg or Tl can be too wide as well as too narrow.", "With spin–orbit coupling a gap in r²SCAN+rVV10 is usually too narrow, so it needn't be nearer the real one than the gap without."], "structure": {"cell": {"a": 6.455, "c": 12.908}, "sites": [["Li", "4a", 0, 0, 0], ["Tl", "4b", 0, 0, 0.5], ["Te", "8d", 0.2325, 0.25, 0.125]], "relaxed_in": "r²SCAN+rVV10", "starting_structure": "a calculated one from the Alexandria database"}, "values": {"refractive_index_at_long_wavelengths": 2.98, "electronic_permittivity": 8.89, "refractive_index_at_589_nm": 3.55, "refractive_index_at_589_nm_by_polarisation": {"across c": 3.56, "along c": 3.54}, "birefringence_at_long_wavelengths": 0.012, "birefringence_at_589_nm": 0.017, "abbe_number": null, "onset_of_direct_absorption_at_1_per_μm_eV": 1.21, "onset_above_band_gap_eV": 0.05, "onset_of_direct_absorption_at_10_per_μm_eV": 1.81, "direct_absorption_at_589_nm_per_μm": 29, "efficiency_of_an_ideal_solar_cell_0.5_μm_thick_by_direct_absorption_percent": 31.5}, "ground_state": {"method": "r²SCAN+rVV10", "program": "dft", "energy_above_hull_meV_per_atom": 67, "magnetic_order": "none"}, "notes_on_the_results": {"notes": ["Every transition is moved up by 0.36 eV, which without the coupling would make the least direct gap 1.43 eV, as in HSE06. The coupling narrows r²SCAN's least direct gap by 0.26 eV, to 0.81 eV, which the shift makes 1.16 eV. It narrows r²SCAN's band gap by 0.26 eV, and the same change turns the 1.43 eV in HSE06 into 1.16 eV.", "The polarisations' onsets lie close together: their spread, from where one reaches 1 per μm to where all do, is 0.01 eV.", "Up to 8 eV, the mean ε₂, smoothed by 0.1 eV, has peaks of 9.3 at 2.2 eV, 8.4 at 3.6 eV and 7.8 at 5.4 eV.", "Light of 589 nm lies above the direct gap, so the index there is the real part of a complex one, which we haven't tested and which can change fast with the wavelength. The mean index doesn't rise from 656 nm to 486, where it is 3.90 and 2.94, so it has no Abbe number.", "Sunlight (AM1.5G) offers 41.7 mA/cm² above the band gap of 1.16 eV, of which a film 500 nm thick on a mirror, with no reflection at its front, absorbs 39.4. With only the radiative loss of a perfect absorber with that gap, a film's efficiency would be 31.5%.", "Without the coupling, by the same functional and shift, absorption would reach 1 per μm at 1.46 eV, which is 0.03 eV above its band gap of 1.43 eV; at 589 nm the absorption would be 18 per μm and the index 4.13; a film's efficiency would be 31.5%."]}, "run_times": {"this_property": ["r²SCAN single point, 2 runs (8 atoms): 10 s (32 k-points) and 11 s (147 k-points) on 4 vCPUs (Intel Xeon).", "r²SCAN single point with band energies, 2 runs (8 atoms, 32 k-points): 6 s (bands at 3 k-points) and 14 s (bands at 39 k-points) on 4 vCPUs (Intel Xeon).", "HSE06 single point with band energies (8 atoms, 75 k-points, bands at 4 k-points): 22 s on 16 vCPUs (Intel Xeon).", "r²SCAN+SOC single point with band energies (8 atoms, 32 k-points, with a search for the band edges over many further k-points): 12 s on 16 vCPUs (Intel Xeon).", "r²SCAN+SOC single point with independent-particle optics (8 atoms, 245 k-points, 6,615-point k-mesh for the optics, 190 bands): 10 min on 16 vCPUs (Intel Xeon).", "r²SCAN single point with independent-particle optics (8 atoms, 245 k-points, 6,615-point k-mesh for the optics, 95 bands): 1.7 min on 16 vCPUs (Intel Xeon).", "r²SCAN single point with independent-particle optics (8 atoms, 75 k-points, 95 bands, k·p interpolation between the k-points): 47 s on 4 vCPUs (Intel Xeon).", "Together these used 3.4 vCPU-hours."]}}